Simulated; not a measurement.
{"material": "amorphous Zn₇₀In₃₀ oxide", "nominal_atomic_percent": {"In": 13.95, "O": 53.49, "Zn": 32.56}, "how_its_cells_were_made": "The learned potential PET-MAD-S 1.6 cooled 6 melts of about 100 atoms (starting temperature 2600 to 3200 K) at 58 to 200 K/ps, with its pressure corrected to DFT's, to 45% of their starting temperature, and then to 300 K in a few ps. VASP, in r²SCAN+rVV10 without spin, then relaxed each glass's atoms and volume at 0 K. Springs kept the hot anions from pairing. So fast a quench leaves more disorder than a real glass has, and the composition may really crystallise or unmix.", "cell": "Number 2 of 6. One cell's values scatter about the glass's.", "atoms_in_the_cell": {"In": 14, "O": 53, "Zn": 32}, "structure": {"method": "A learned potential's quench, last relaxed in r²SCAN+rVV10 by our DFT code.", "cubic_cell_side_angstrom": 10.762, "positions_angstrom": {"In": [[5.93, 2.52, 3.99], [4.89, 7.38, 7.75], [3.83, 8.73, 0.19], [0.58, 1.31, 3.34], [7.38, 7.6, 10.57], [3.05, 0.35, 8.69], [9.3, 6.84, 2.59], [8.88, 10.62, 1.1], [5.46, 1.71, 7.07], [9.44, 3.37, 5.72], [10.37, 0.63, 8.03], [1.5, 6.69, 5.29], [0.23, 5.68, 10.47], [4.28, 5.13, 4.78]], "O": [[8.35, 6.79, 4.57], [1.16, 4.47, 8.81], [4.64, 3.07, 5.54], [5.43, 8.34, 9.61], [3.66, 10.45, 4.35], [4.1, 0.03, 6.93], [9.13, 10.41, 6.49], [5.69, 8.67, 4.0], [0.64, 7.24, 9.18], [7.24, 7.3, 1.97], [2.54, 4.91, 6.08], [2.28, 9.46, 9.74], [9.64, 4.0, 10.34], [5.67, 6.05, 6.15], [7.06, 9.72, 0.67], [2.87, 7.45, 7.16], [2.95, 4.41, 3.29], [4.07, 6.86, 1.22], [6.58, 5.61, 10.64], [1.25, 10.37, 7.25], [0.58, 7.15, 3.13], [3.2, 6.95, 4.15], [1.55, 2.02, 5.26], [8.75, 5.11, 7.24], [6.49, 3.28, 8.04], [1.19, 1.43, 9.65], [9.59, 2.47, 7.57], [5.72, 4.74, 3.22], [8.51, 9.99, 3.14], [5.27, 1.49, 2.38], [0.61, 3.36, 2.72], [2.89, 9.34, 1.93], [10.68, 5.0, 5.19], [9.5, 6.94, 0.5], [1.84, 5.27, 0.84], [7.44, 3.66, 5.1], [2.1, 1.29, 1.79], [0.78, 10.13, 4.07], [8.51, 8.58, 9.13], [6.77, 2.81, 10.68], [9.46, 1.91, 4.26], [10.75, 9.61, 0.85], [6.73, 0.47, 8.32], [3.48, 2.36, 8.1], [4.22, 5.59, 8.87], [6.27, 8.68, 6.75], [9.19, 0.81, 9.79], [3.72, 3.43, 0.15], [0.1, 7.8, 6.29], [6.49, 0.88, 5.27], [8.58, 4.78, 2.32], [4.38, 0.29, 10.45], [9.86, 1.57, 1.6]], "Zn": [[2.36, 3.35, 1.71], [2.42, 6.19, 2.45], [2.38, 0.22, 5.66], [5.65, 4.24, 9.51], [10.21, 8.46, 10.08], [1.51, 0.04, 0.38], [5.09, 1.99, 0.53], [7.46, 5.18, 3.91], [2.82, 2.95, 6.38], [10.53, 9.53, 5.54], [7.73, 9.61, 7.67], [6.69, 7.55, 5.21], [6.86, 9.13, 2.6], [5.76, 6.0, 1.74], [2.36, 3.1, 9.53], [1.47, 8.51, 8.02], [3.65, 0.47, 2.6], [3.79, 8.66, 3.59], [9.51, 6.45, 6.15], [5.3, 10.04, 5.47], [2.43, 5.64, 7.94], [7.71, 2.0, 9.13], [6.88, 4.65, 6.78], [9.45, 3.17, 2.63], [7.91, 4.3, 0.51], [1.39, 3.96, 4.38], [9.98, 4.19, 8.39], [8.3, 0.36, 4.72], [3.57, 5.46, 10.7], [0.96, 8.96, 2.5], [10.38, 2.21, 10.62], [6.09, 10.32, 9.85]]}}, "density": {"method": "The volume that VASP's r²SCAN+rVV10 gave after the learned potential's quench.", "known_error": "It was 4% from the measured density (root mean square) in 45 oxide glasses and dense films.", "g_per_cm3": 6.06}, "thermal_conductivity": {"method": "Calculated by the harmonic theory of Allen and Feldman, in r²SCAN+rVV10 without spin, by our plane-wave PAW DFT code. That relaxed the cell's atoms again at its volume, to 0.003 eV/Å, and found its force constants by perturbation theory, at 500 eV and Γ. They were interpolated to 4×4×4 wavevectors, with the long-ranged forces of the Born charges. A mode's diffusivity sums its couplings to the others by the heat flux, and we gave that sum's delta function a Gaussian's standard deviation of 0.93 meV, which is four spacings of the lower half of the modes. The modes have Bose–Einstein statistics, and the structure is frozen at every temperature. Anharmonicity, the long free paths of sound waves, any electrons' heat and a film's interfaces are left out.", "known_error": "It usually reads low, and it failed its check on films. For about 55 bulk oxide glasses at room temperature, it gave a median 0.8 of the measured value, and 0.65 to 1.1 for eight in ten. About a quarter of those were measured as diffusivities, which we multiplied by our own heat capacities. For 19 oxide and nitride films the median was 0.8 too, but that range was 0.5 to 1.6, and it predicted the changes between one laboratory's films no better than assuming none. In–Zn and In–Ga–Zn oxides read 0.45 to 0.75, and no oxide of Hf or Zr could be checked. Other temperatures are nearly unchecked, and the cold values can be much lower still, as Si₃N₄'s was at 100 K.", "at_300_k_w_per_m_k": 0.752, "along_x_y_and_z_at_300_k_w_per_m_k": [0.744, 0.731, 0.78], "by_temperature_w_per_m_k": {"100 K": 0.447, "150 K": 0.573, "200 K": 0.658, "250 K": 0.714, "300 K": 0.752, "400 K": 0.797, "500 K": 0.82, "600 K": 0.834}}, "dielectric_response": {"method": "Perturbation theory in r²SCAN+rVV10 by our DFT code, on a shifted 2×2×2 mesh, with the ions' part from the harmonic modes at Γ. One soft mode can dominate that part in a cell.", "known_error": "These weren't themselves checked against measurements. In 356 oxide cells both constants were a median 2% above those of a method in VASP, whose static constant erred by about 25% against measured oxides. That one was 1.6 to 1.8 times too high for five of nine films with much La or Zr, and only 0.4 to 0.6 of the four highest measured constants, those of Nb₂O₅, SrTa₂O₆, LaLuO₃ and a bismuth borate.", "electronic_dielectric_constant": 4.56, "static_dielectric_constant": 13.4, "mean_born_charges_e": {"In": 3.16, "O": -2.11, "Zn": 2.11}}, "notes_on_the_results": {"remarks": ["1 of the 6 melts showed Bragg peaks at first, and ended amorphous only when cooled again, faster."]}, "run_times": ["r²SCAN+rVV10 relaxation, perturbation theory with a field and Allen–Feldman sums in our DFT code (99 atoms): 630 s on 16 vCPUs (AMD EPYC)."]}